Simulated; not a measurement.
{"formula": "Ba3Sr3Ga4", "space_group": "Amm2", "property": "magnetic moments under pressure", "method": {"name": "r²SCAN, from cells of slightly less and more volume with the shape and atoms relaxed, at 0 K", "program": "dft", "known_error": "In our tests of r²SCAN on three strongly magnetic metals, the net moment's fall with pressure was within 12% of the measured one in two of them, but three times too small in YFe₂, and in 29 crystals whose d ln m/d ln V was 1 or more, another meta-GGA found no magnetic order in half, and typically differed by a factor of two in the rest."}, "caution": "Some of these results are doubtful; see the notes after them.", "structure": {"cell": {"a": 5.08, "b": 11.961, "c": 12.195}, "sites": [["Ba", "2a", 0, 0, 0], ["Ba", "4e", 0.5, 0.2483, 0.0854], ["Sr", "2a", 0, 0, 0.6602], ["Sr", "4d", 0, 0.1676, 0.3349], ["Ga", "2b", 0.5, 0, 0.2362], ["Ga", "2b", 0.5, 0, 0.4403], ["Ga", "4e", 0.5, 0.1039, 0.8294]], "relaxed_in": "r²SCAN", "starting_structure": "a calculated one from the Alexandria database"}, "values": {"log_moment_slope_with_log_volume": 1.94, "hydrostatic_bulk_modulus_GPa": 21.1}, "ground_state": {"method": "r²SCAN", "program": "dft", "energy_above_hull_meV_per_atom": 63, "magnetic_order": "ferrimagnetic"}, "notes_on_the_results": {"notes": ["With 2% less and more volume (steps of 0.02 in ln V), and the shape and atoms relaxed, in the same magnetic order, the pressure changes by +0.44 and −0.41 GPa, which is a bulk modulus of 21.1 GPa. Each 1% of volume changes a by 0.36%, b by 0.34% and c by 0.29%.", "The integral of the spin density's size, which is 0.18 μB per atom, changes by −3.98% when squeezed and by +3.78% when stretched, so d ln m/d ln V is 1.94. The net moment changes by −0.007 and +0.010 μB per formula unit.", "Its elastic constants didn't settle whether the structure is mechanically stable, and these results are for it with its symmetry kept.", "The remaining notes are on the crystal's structure and ground state.", "DFT often gives a metal weak moments that the real one lacks, so this one's may not be real."]}, "run_times": {"this_property": ["r²SCAN relaxation in a fixed cell, 6 runs (10 atoms, 252 k-points, spin-polarised): from 63 s (1 step) to 3.1 min (3 steps) on 16 vCPUs, summing to 11 min."]}}